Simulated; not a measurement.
{"material": "amorphous Hf₃₂Zr₂₇Sr₂₃Al₁₈ oxide", "family": "amorphous high-κ oxides", "design": {"base": "Hf", "second": "Al", "second_percent": 18, "third": "Zr", "third_percent": 27, "fourth": "Sr", "fourth_percent": 23, "nitrogen": 0}, "nominal_atomic_percent": {"Al": 6.72, "Hf": 11.94, "O": 62.69, "Sr": 8.58, "Zr": 10.07}, "method": "One cell of this glass, which learned potentials quenched from the melt and DFT then relaxed. One cell's values scatter about the glass's. Springs kept the hot anions from pairing. So fast a quench leaves more disorder than a real glass has, and the composition may really crystallise or unmix. VASP then calculated the cells in r²SCAN+rVV10 at one k-point, without spin. A cell counts as relaxed if no force is over 0.15 eV/Å. A learned potential proposes how the ions follow a strain or a field, and directions in which it slides are pinned. That can leave one cell's modulus a fifth too high. The moduli are Voigt's averages, an upper bound. Neighbours are counted within 1.32 times the cation's usual distance to its three nearest anions, and their means are over the cations. The mean bond length averages each kind of bond's median. The formation energy is from the elements' crystals and molecules, whose runs had their own cutoff and k-meshes, with no correction. The electrons' responses are plain r²SCAN's. The spectrum is of independent electrons on a finer mesh, with the empty bands raised by HSE06's shift. Tauc's line is fitted where α is 30,000 to 200,000 per cm, and no gap is given where it ends well below the cells' lowest transitions. The index is at 633 nm, from ε∞ in a finite field, with that spectrum's dispersion.", "check_against_measurements": {"summary": "Against measurements on dense films and bulk glasses of oxides and oxynitrides, this method's mean error, and its root-mean-square error in a change, were: density 1% low and 5% (45 cases); Young's modulus 18% low and 21% (29 cases); index 1% high and 3% (34 cases); dielectric constant κ 3% low and 37% (76 cases); Tauc gap 13% low and 23% (31 cases, and 1 with no value). Over amorphous materials of all sorts, they were 1% high and 2% for 50 bond lengths, and 1% high and 13% for 53 coordination numbers. No formation energy or thermal conductivity was compared.", "properties": {"density": {"bar": "met", "least_change_taken_as_resolved": "12%"}, "Young's modulus": {"bar": "missed, with an error in a change of 21% (23% among films), against a bar of 11% and 64% for predicting no change", "least_change_taken_as_resolved": "26%"}, "refractive index": {"bar": "missed, with an error in a change of 4.1% among films, against a bar of 3.5% and 19% for predicting no change", "least_change_taken_as_resolved": "7%"}, "dielectric constant κ": {"bar": "missed, with an error in a change of 37% (45% among films), against a bar of 15% and 90% for predicting no change", "least_change_taken_as_resolved": "57%"}, "Tauc gap": {"bar": "missed, with an error in a change of 23%, against a bar of 9% and 39% for predicting no change", "least_change_taken_as_resolved": "26%"}, "mean bond length": {"bar": "missed, with an error in a change of 2.7% among films, against a bar of 2% and 22% for predicting no change", "least_change_taken_as_resolved": "4%"}, "mean coordination number": {"bar": "missed, with an error in a change of 13% (15% among films), against a bar of 10% and 69% for predicting no change", "least_change_taken_as_resolved": "17%"}}}, "atoms_in_the_cell": {"Al": 8, "Hf": 12, "O": 64, "Sr": 8, "Zr": 10}, "density_g_per_cm3": 5.93, "youngs_modulus_gpa": 107.858, "mean_coordination": 5.921, "mean_bond_length_angstrom": 2.184, "formation_energy_ev_per_atom": -3.536, "static_dielectric_constant": 15.271, "refractive_index": 1.929, "tauc_gap_ev": 5.329, "bulk_modulus_gpa": 100.723, "shear_modulus_gpa": 40.808, "electronic_dielectric_constant": 3.617, "hse06_gap_between_levels_at_gamma_ev": 5.114, "failures": [], "structure_from_the_learned_potential": {"cubic_cell_side_angstrom": 11.206, "positions_angstrom": {"Al": [[7.301, 1.098, 6.75], [4.204, 1.833, 1.418], [7.693, 0.192, 9.857], [1.772, 1.686, 3.44], [11.061, 7.594, 8.132], [2.34, 0.539, 10.328], [9.609, 2.082, 5.718], [6.427, 6.967, 4.782]], "Hf": [[2.254, 4.026, 9.912], [1.752, 2.077, 7.206], [3.076, 9.01, 8.466], [7.564, 3.107, 0.879], [7.379, 3.71, 4.228], [9.023, 8.506, 10.7], [4.892, 4.735, 0.029], [5.518, 8.595, 10.47], [9.946, 2.062, 2.911], [0.366, 10.259, 1.4], [10.642, 4.887, 0.208], [3.652, 10.299, 2.516]], "O": [[4.656, 5.153, 1.979], [10.318, 1.534, 8.971], [3.798, 2.159, 6.898], [1.962, 1.891, 5.171], [9.68, 3.266, 1.113], [4.911, 9.127, 1.266], [10.544, 9.023, 7.225], [2.828, 8.684, 6.489], [5.67, 2.567, 0.667], [0.707, 0.179, 10.841], [4.047, 8.609, 3.662], [3.36, 2.296, 2.972], [2.316, 1.995, 9.306], [8.244, 1.478, 10.955], [3.402, 0.494, 0.518], [3.37, 3.223, 0.348], [3.388, 8.292, 10.39], [7.253, 8.382, 5.311], [9.542, 4.201, 9.824], [9.121, 10.297, 9.637], [7.512, 5.591, 4.851], [10.935, 8.645, 0.214], [10.895, 9.355, 3.044], [8.629, 5.273, 7.71], [10.385, 0.986, 4.502], [1.521, 3.971, 7.953], [1.66, 0.064, 2.701], [8.991, 6.176, 0.347], [8.225, 8.51, 1.335], [6.662, 10.299, 10.729], [7.827, 2.06, 2.705], [0.656, 3.225, 11.076], [5.946, 0.576, 5.79], [6.338, 7.157, 3.005], [4.234, 4.25, 9.254], [2.571, 6.711, 2.972], [5.404, 6.769, 0.179], [5.046, 8.811, 8.48], [0.615, 2.89, 2.912], [3.126, 10.842, 9.048], [4.902, 6.768, 5.589], [5.073, 0.505, 2.5], [10.826, 2.994, 6.661], [6.881, 4.476, 10.582], [9.87, 6.606, 3.264], [1.296, 8.045, 9.001], [9.005, 0.479, 6.656], [7.874, 2.585, 5.99], [7.3, 7.664, 9.816], [0.875, 0.255, 7.262], [0.629, 5.508, 9.839], [9.775, 7.217, 9.287], [10.129, 0.537, 1.487], [1.933, 8.806, 1.477], [11.075, 6.165, 7.075], [2.886, 5.722, 11.097], [0.597, 6.144, 1.265], [9.483, 3.454, 4.342], [3.523, 10.96, 4.52], [5.492, 3.276, 4.721], [7.54, 4.636, 2.265], [0.853, 7.551, 4.775], [2.609, 5.263, 5.408], [6.945, 0.895, 8.45]], "Sr": [[0.364, 4.697, 4.938], [2.415, 4.459, 2.191], [4.804, 1.748, 9.215], [4.495, 4.604, 6.694], [7.174, 10.717, 1.944], [1.034, 10.215, 5.14], [5.237, 9.485, 5.937], [9.301, 7.361, 5.69]], "Zr": [[1.67, 7.378, 10.94], [10.614, 4.504, 8.103], [10.443, 1.721, 10.887], [8.094, 5.775, 9.508], [4.336, 1.565, 4.941], [8.177, 6.622, 2.21], [10.284, 10.946, 7.964], [4.528, 7.198, 2.092], [0.515, 7.555, 2.83], [2.93, 7.146, 5.01]]}}, "structure_relaxed_by_dft": {"cubic_cell_side_angstrom": 11.183, "positions_angstrom": {"Al": [[7.295, 1.082, 6.721], [4.188, 1.824, 1.414], [7.684, 0.185, 9.843], [1.761, 1.688, 3.442], [11.032, 7.569, 8.106], [2.332, 0.538, 10.305], [9.592, 2.07, 5.702], [6.422, 6.953, 4.778]], "Hf": [[2.245, 4.018, 9.9], [1.744, 2.076, 7.198], [3.063, 8.995, 8.458], [7.547, 3.098, 0.861], [7.369, 3.697, 4.2], [9.013, 8.462, 10.702], [4.887, 4.722, 0.029], [5.501, 8.59, 10.456], [9.927, 2.055, 2.898], [0.369, 10.248, 1.395], [10.608, 4.89, 0.216], [3.625, 10.272, 2.506]], "O": [[4.647, 5.137, 1.984], [10.316, 1.567, 8.93], [3.791, 2.149, 6.894], [1.956, 1.875, 5.17], [9.661, 3.269, 1.119], [4.902, 9.112, 1.269], [10.529, 9.009, 7.21], [2.821, 8.652, 6.486], [5.66, 2.547, 0.669], [0.696, 0.165, 10.791], [4.022, 8.58, 3.664], [3.348, 2.294, 2.972], [2.31, 1.991, 9.29], [8.243, 1.489, 10.911], [3.364, 0.478, 0.539], [3.364, 3.202, 0.352], [3.375, 8.275, 10.377], [7.241, 8.38, 5.29], [9.514, 4.201, 9.811], [9.119, 10.277, 9.653], [7.535, 5.599, 4.792], [10.937, 8.609, 0.22], [10.854, 9.34, 3.028], [8.591, 5.229, 7.68], [10.375, 0.974, 4.49], [1.515, 3.967, 7.952], [1.641, 0.077, 2.694], [8.976, 6.198, 0.342], [8.202, 8.498, 1.348], [6.614, 10.315, 10.713], [7.807, 2.065, 2.7], [0.659, 3.227, 11.068], [5.933, 0.567, 5.767], [6.312, 7.145, 3.004], [4.236, 4.238, 9.24], [2.555, 6.689, 2.966], [5.388, 6.749, 0.17], [5.035, 8.782, 8.462], [0.609, 2.895, 2.913], [3.156, 10.829, 9.042], [4.903, 6.747, 5.587], [5.05, 0.507, 2.501], [10.816, 2.982, 6.634], [6.875, 4.473, 10.572], [9.873, 6.575, 3.245], [1.287, 8.023, 8.98], [9.003, 0.474, 6.638], [7.857, 2.568, 5.963], [7.284, 7.672, 9.826], [0.89, 0.241, 7.273], [0.621, 5.505, 9.829], [9.742, 7.188, 9.25], [10.106, 0.537, 1.475], [1.946, 8.815, 1.496], [11.042, 6.146, 7.05], [2.886, 5.699, 11.075], [0.606, 6.128, 1.263], [9.464, 3.443, 4.331], [3.499, 10.934, 4.507], [5.487, 3.273, 4.715], [7.517, 4.626, 2.242], [0.851, 7.555, 4.77], [2.596, 5.244, 5.395], [6.95, 0.874, 8.421]], "Sr": [[0.343, 4.703, 4.909], [2.407, 4.441, 2.188], [4.807, 1.721, 9.176], [4.481, 4.586, 6.692], [7.143, 10.692, 1.968], [1.024, 10.205, 5.136], [5.221, 9.462, 5.943], [9.33, 7.413, 5.611]], "Zr": [[1.659, 7.354, 10.91], [10.578, 4.481, 8.079], [10.424, 1.727, 10.852], [8.065, 5.768, 9.474], [4.322, 1.562, 4.926], [8.15, 6.6, 2.228], [10.27, 10.921, 7.963], [4.514, 7.177, 2.085], [0.529, 7.548, 2.814], [2.927, 7.134, 5.001]]}}, "run_times": ["melt and quench on the learned potential PET-MAD-S 1.6 (with VASP's single points, to correct its pressure), 6 runs (97 to 104 atoms): 5,423 to 7,720 s each on 4 vCPUs (AMD EPYC, Intel Xeon).", "r²SCAN+rVV10 relaxation in VASP, 6 runs (97 to 104 atoms): 352 to 1,618 s each on 16 vCPUs (AMD EPYC).", "r²SCAN response to a field in VASP, 4 runs (97 to 102 atoms): 1,129 to 2,514 s each on 16 vCPUs (AMD EPYC, Intel Xeon).", "r²SCAN+rVV10 force constants in VASP, 4 runs (97 to 102 atoms): 730 to 1,817 s each on 16 vCPUs (AMD EPYC).", "r²SCAN+rVV10 elastic constants in VASP, 6 runs (97 to 104 atoms): 790 to 2,531 s each on 16 vCPUs (AMD EPYC, Intel Xeon).", "HSE06 levels in VASP, 4 runs (97 to 102 atoms): 280 to 547 s each on 16 vCPUs (AMD EPYC, Intel Xeon).", "r²SCAN optical spectrum in VASP, 4 runs (97 to 102 atoms): 620 to 1,124 s each on 16 vCPUs (AMD EPYC, Intel Xeon)."]}